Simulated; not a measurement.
{"formula": "MnPtSe4", "space_group": "P2/m", "property": "band gap", "method": {"name": "HSE06, without phonons or spin–orbit coupling", "program": "dft", "known_error": "In our tests HSE06 left no gap in two magnets that are measured to have one of about 1 eV or more."}, "notes": ["The calculation keeps the crystal's symmetry, so it could miss a gap that needs orbitals or charges to order, or atoms to pair.", "The remaining notes are on the crystal's structure and ground state.", "r²SCAN+rVV10 can give a metal moments that are too large, or that the real one lacks, and can choose the wrong order."], "caution": "The crystal's structure or ground state is in some doubt; see the notes after the results.", "values": {"band_gap_eV": 0.0}, "structure": {"cell": {"a": 5.647, "b": 3.643, "c": 6.276, "beta": 90.01}, "sites": [["Mn", "1a", 0, 0, 0], ["Pt", "1f", 0, 0.5, 0.5], ["Se", "2m", 0.2408, 0, 0.6683], ["Se", "2n", 0.2417, 0.5, 0.1632]], "relaxed_in": "r²SCAN+rVV10", "starting_structure": "a calculated one from the Alexandria database"}, "ground_state": {"method": "r²SCAN+rVV10", "program": "dft", "energy_above_hull_meV_per_atom": 27, "band_gap_eV": 0.0, "band_gap_with_spin_orbit_eV": 0.0, "magnetic_order": "antiferromagnetic"}, "notes_on_the_results": {"notes": ["The valence and conduction bands overlap, by at least 0.04 eV.", "The remaining notes are on the crystal's structure and ground state.", "The ground state's bands, in r²SCAN+rVV10, touch or overlap only slightly, and that functional can close a real gap."]}, "run_times": {"this_property": ["HSE06 single point with band energies, 2 runs (12 atoms, 70 k-points, bands at 7 k-points, spin-polarised): 92 s to 1.9 min each on 16 vCPUs (AMD EPYC).", "PBEsol+U single point, 6 runs (12 atoms, 12 k-points, spin-polarised): 9 to 13 s each on 4 vCPUs (AMD EPYC), summing to 67 s.", "PBEsol+U search for the lowest filling of the orbitals (12 atoms, 12 k-points, spin-polarised, light settings): 27 s on 4 vCPUs (AMD EPYC).", "Together these used 60 vCPU-minutes."]}}